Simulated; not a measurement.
{"formula": "Tl3TmY2Te6", "space_group": "C2/m", "property": "effective masses", "method": {"name": "r²SCAN+rVV10 without spin–orbit coupling or phonons, as the bare bands' conductivity masses, averaged over each edge's carriers at 300 K", "program": "Our DFT code and BoltzTraP2 26.3.1", "known_error": "We have no test with 4f electrons in the core, and in our tests against HSE06 with spin–orbit coupling, r²SCAN's mean masses were 8% off for the electrons of 12 semiconductors and 13% off for the holes of nine, which were mostly too light."}, "notes": ["A carrier's mass is the harmonic mean over directions.", "The distance to the next band is the least at one k-point, among the states within 0.1 eV of the edge.", "Spin–orbit coupling on its heavy atoms can change the masses markedly.", "Real 4f levels, which are left out, can lie within the gap, and then take the place of a band edge.", "Coordinates of k are in the reciprocal axes of the conventional cell.", "The remaining notes are on the crystal's structure and ground state.", "Tm is calculated as trivalent, with its 4f electrons held in the core, so their moment and levels are left out. Its PAW file is pslibrary's, regenerated with an added f projector that was set by agreement with VASP.", "Tm's empty 4f level may really lie below the conduction band, and narrow the gap.", "Without spin–orbit coupling, a narrow gap in r²SCAN+rVV10 of a compound of Sb, Te, Hg or Tl can be too wide as well as too narrow.", "With spin–orbit coupling a gap in r²SCAN+rVV10 is usually too narrow, so it needn't be nearer the real one than the gap without.", "The ground state's values with spin–orbit coupling are our DFT code's without it, plus the changes that VASP finds in r²SCAN, since our DFT code can't add it with our PAW files that hold 4f electrons in the core."], "caution": "The crystal's structure or ground state is in some doubt; see the notes after the results.", "values": {"electron_mass_mₑ": 0.6, "electron_masses_by_direction_mₑ": {"along a": 0.41, "along b": 0.43, "normal to the ab plane": 4.6}, "electron_density_of_states_mass_mₑ": 3.1, "effective_density_of_conduction_states_at_300_K_per_cm3": 1.4e+20, "conduction_bottom_at": "near k = (0.53, 0.41, −0.4)", "distance_to_the_next_conduction_band_eV": 0.1, "hole_mass_mₑ": 0.22, "hole_masses_by_direction_mₑ": {"normal to the ab plane": 0.16, "along a": 0.27, "along b": 0.27}, "hole_density_of_states_mass_mₑ": 0.22, "effective_density_of_valence_states_at_300_K_per_cm3": 2.6e+18, "valence_top_at": "zone-boundary point k = (0, 0, 0.5)", "distance_to_the_next_valence_band_eV": 0.92}, "structure": {"cell": {"a": 7.612, "b": 13.184, "c": 8.476, "beta": 107.41}, "sites": [["Tl", "2a", 0, 0, 0], ["Tl", "4g", 0, 0.3319, 0], ["Tm", "2d", 0, 0.5, 0.5], ["Y", "4h", 0, 0.1665, 0.5], ["Te", "4i", 0.2423, 0, 0.7153], ["Te", "8j", 0.2361, 0.3352, 0.7141]], "relaxed_in": "r²SCAN+rVV10", "starting_structure": "a calculated one from the Alexandria database"}, "ground_state": {"method": "r²SCAN+rVV10", "program": "our DFT code", "energy_above_hull_meV_per_atom": 0, "magnetic_order_without_4f_moments": "none"}, "notes_on_the_results": {"notes": ["The remaining notes are on the crystal's structure and ground state.", "The ground state's band edges weren't searched for again with spin–orbit coupling, so its gap with that may be too wide."]}, "run_times": {"this_property": ["Our DFT code, r²SCAN+rVV10 single point with band energies, 6 runs (12 atoms, 63 k-points): from 8 s (bands at 52 k-points) to 79 s (bands at 320 k-points) on 16 vCPUs, summing to 4.1 min.", "Our DFT code, r²SCAN+rVV10 single point with band energies (12 atoms, 63 k-points, bands at 1 k-point): 23 s on 4 vCPUs (Intel Xeon).", "BoltzTraP2, band interpolation and Boltzmann transport (12 atoms, 4 bands, 706 irreducible k-points): 28 s on 4 vCPUs (AMD EPYC).", "Together these used 69 vCPU-minutes."]}}